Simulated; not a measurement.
{"formula": "YCuSe2", "space_group": "Pnma", "property": "orbital make-up of the electronic states", "method": {"name": "r²SCAN, with Löwdin's projections of the states", "program": "our DFT code", "known_error": "In our tests on 61 crystals, our DFT code and VASP agreed within 0.05 eV on a centre and 1 point on a share nine times in ten, but another choice of orbitals often changes a share by 10 to 60% of itself, and typically moves a centre by 0.1 eV, or by 0.3 for an early metal's d and 0.7 for a metal's p."}, "notes": ["Our DFT code projects the states on free atoms' orbitals, made orthogonal by Löwdin's method, and our own script averages over energy, so counts and shares are approximate.", "A shell's centre is the mean energy of the middle 80% of its filled states, over all its element's atoms, and its marks are the means around their 10% and 90% points. Its count includes its share of the bonds, so a formally empty shell has one too.", "Energies are from the valence-band top, and states are counted down to −12 eV, or −17 for Y 4d and Se 4p. A shell may have gaps between its marks, so its centre is a mean and needn't be a level. Weight in a distant band can pull a mark far out, and the centre too.", "The shares of the highest filled and the lowest empty state are means over any states that are degenerate with them. Those within 0.3 eV can differ, since a flatter band nearby can outweigh that state.", "The rest of the states lies in shells that aren't named, such as most elements' outer s, or in no orbital, as between the atoms. Most metals' empty p shells aren't projected on, so their neighbours' counts and shares take in part of that weight.", "The d shell of Y is wide enough to take in part of the neighbours' states, so its weight in the filled states can be too high.", "These states are calculated without spin–orbit coupling, which would split Se 4p.", "The remaining notes are on the crystal's structure and ground state.", "r²SCAN puts Cu's and Ag's filled d levels too high, so such a compound's gap is typically 0.6 to 1.1 eV too narrow, and can close."], "caution": "The crystal's structure or ground state is in some doubt; see the notes after the results.", "structure": {"cell": {"a": 14.009, "b": 4.103, "c": 6.534}, "sites": [["Y", "4c", 0.1318, 0.25, 0.0083], ["Cu", "4c", 0.4569, 0.25, 0.872], ["Se", "4c", 0.295, 0.25, 0.7476], ["Se", "4c", 0.4573, 0.25, 0.2513]], "relaxed_in": "r²SCAN", "starting_structure": "a calculated one from the Alexandria database"}, "values": {"filled_shells": {"Y 4d": {"electrons_per_atom": 1.8, "centre_eV": null, "lower_mark_eV": null, "upper_mark_eV": -1.0}, "Cu 3d": {"electrons_per_atom": 9.8, "centre_eV": -1.91, "lower_mark_eV": -3.5, "upper_mark_eV": -0.8}, "Se 4p": {"electrons_per_atom": 4.8, "centre_eV": -3.04, "lower_mark_eV": -4.9, "upper_mark_eV": -0.8}}, "shares_within_0.3_eV_of_the_valence_band_top_percent": {"Se 4p": 57, "Cu 3d": 37, "Y 4d": 4, "the rest": 2}, "shares_within_0.3_eV_of_the_conduction_band_bottom_percent": {"Y 4d": 71, "Se 4p": 9, "Cu 3d": 5, "the rest": 15}, "shares_of_the_highest_filled_state_percent": {"Se 4p": 61, "Cu 3d": 38, "the rest": 1}, "shares_of_the_lowest_empty_state_percent": {"Y 4d": 68, "Se 4p": 9, "Cu 3d": 6, "the rest": 18}}, "ground_state": {"method": "r²SCAN", "program": "our DFT code", "energy_above_hull_meV_per_atom": 13, "magnetic_order": "none"}, "notes_on_the_results": {"notes": ["Part of Y 4d lies far down, among the s bands, which pull its lower mark down to −11.3 eV, and can pull its centre too, which comes out at −3.58 eV, so neither is given as a value.", "The remaining notes are on the crystal's structure and ground state.", "Another structure of this formula, one built by analogy with a form of CuScSe₂, in space group C2/m, lies 10 meV per atom below the crystal."]}, "run_times": {"this_property": ["Our DFT code, r²SCAN single point with density of states (16 atoms, 72 k-points, 504-point k-mesh for the density of states): 55 s on 16 vCPUs (Intel Xeon)."]}}